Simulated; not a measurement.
{"material": "amorphous Si₆₀N₄₀ at 2.742 g/cm³", "family": "covalent amorphous films", "design": {"base": "Si", "second": "N", "second_percent": 40, "third": null, "third_percent": 0, "fourth": null, "fourth_percent": 0, "packing": 100}, "nominal_atomic_percent": {"N": 40.0, "Si": 60.0}, "method": "One cell of this glass, which learned potentials quenched from the melt and DFT then relaxed. One cell's values scatter about the glass's. Springs hindered gas molecules from forming while it was hot, and where there is Si they also hinder any O from bonding to C or H. The density is an input. So fast a quench leaves far more dangling bonds than a real film has, and the composition may really crystallise or unmix. VASP then calculated the cells in r²SCAN+rVV10 at one k-point, without spin. A cell counts as relaxed if no force is over 0.15 eV/Å. A learned potential proposes how the ions follow a strain or a field, and directions in which it slides are pinned. That can leave one cell's modulus a fifth too high. The moduli are Voigt's averages, an upper bound. Neighbours are counted within 0.4 Å of the sum of their covalent radii but not across four-membered rings, and their means are over the atoms other than hydrogen. The mean bond length averages each kind of bond's median, and leaves out bonds to hydrogen. The formation energy is from the elements' crystals and molecules, whose runs had their own cutoff and k-meshes, with no correction. The electrons' responses are plain r²SCAN's. The spectrum is of independent electrons on a finer mesh, with the empty bands raised by HSE06's shift. The index is at 633 nm, from ε∞ in a finite field, with that spectrum's dispersion. A defect's absorption can pull a cell's index below √ε∞.", "check_against_measurements": {"summary": "Against measurements on deposited films, at their measured densities, this method's mean error, and its root-mean-square error in a change, were: Young's modulus 15% high and 31% (9 cases, and 4 with no value); index 31% high and 76% (10 cases, and 7 with no value); dielectric constant κ 4% low and 23% (13 cases, and 1 with no value). Over amorphous materials of all sorts, they were 1% high and 2% for 50 bond lengths, and 1% high and 13% for 53 coordination numbers. The index did no better than predicting no change. No formation energy or thermal conductivity was compared.", "properties": {"Young's modulus": {"bar": "missed, with an error in a change of 31%, against a bar of 22% and 143% for predicting no change", "least_change_taken_as_resolved": "37%"}, "dielectric constant κ": {"bar": "missed, with an error in a change of 23%, against a bar of 15% and 40% for predicting no change", "least_change_taken_as_resolved": "27%"}, "mean bond length": {"bar": "missed, with an error in a change of 2.7% among films, against a bar of 2% and 22% for predicting no change", "least_change_taken_as_resolved": "4%"}, "mean coordination number": {"bar": "missed, with an error in a change of 13% (15% among films), against a bar of 10% and 69% for predicting no change", "least_change_taken_as_resolved": "17%"}}, "failed": {"refractive index": "an error in a change of 76%, against a bar of 3.5% and 18% for predicting no change"}}, "atoms_in_the_cell": {"N": 40, "Si": 60}, "density_g_per_cm3": 2.742, "youngs_modulus_gpa": 204.445, "mean_coordination": 3.6, "mean_bond_length_angstrom": 1.948, "formation_energy_ev_per_atom": -0.654, "pressure_gpa": -1.104, "static_dielectric_constant": 11.359, "refractive_index": 2.925, "bulk_modulus_gpa": 130.26, "shear_modulus_gpa": 82.543, "electronic_dielectric_constant": 7.66, "hse06_gap_between_levels_at_gamma_ev": 1.154, "failures": [], "structure_from_the_learned_potential": {"cubic_cell_side_angstrom": 11.079, "positions_angstrom": {"N": [[7.706, 6.748, 10.486], [10.726, 0.093, 8.762], [4.208, 1.403, 3.213], [6.029, 1.472, 1.341], [10.972, 5.636, 9.793], [1.206, 9.879, 10.863], [2.439, 6.746, 9.555], [0.853, 4.924, 2.618], [7.378, 7.984, 1.883], [10.354, 10.045, 3.14], [3.536, 8.41, 0.589], [1.711, 1.485, 10.106], [10.892, 8.207, 9.19], [2.066, 4.663, 0.18], [10.744, 0.192, 5.844], [0.853, 7.171, 0.723], [9.542, 6.285, 1.748], [8.028, 10.674, 1.58], [8.322, 1.929, 11.039], [0.491, 7.465, 3.565], [1.707, 0.395, 3.854], [0.164, 4.363, 5.233], [10.636, 3.429, 0.507], [1.894, 2.38, 1.781], [10.501, 0.516, 0.658], [9.748, 8.816, 0.561], [3.408, 4.276, 8.781], [5.34, 9.927, 2.155], [3.407, 0.273, 0.882], [1.16, 5.559, 7.509], [4.661, 5.838, 10.653], [3.978, 6.42, 7.123], [4.11, 2.972, 0.167], [6.647, 4.075, 0.033], [8.836, 3.985, 9.303], [4.645, 8.245, 9.114], [2.536, 3.206, 4.394], [2.678, 5.975, 4.534], [0.644, 2.443, 7.528], [3.096, 8.704, 3.393]], "Si": [[6.025, 6.85, 2.058], [10.33, 8.577, 4.122], [10.793, 9.535, 6.179], [4.231, 9.945, 9.204], [9.125, 4.509, 7.608], [7.536, 3.085, 10.005], [6.405, 4.707, 2.949], [0.192, 8.492, 10.876], [9.719, 10.278, 1.52], [3.957, 2.861, 7.883], [7.005, 9.561, 2.45], [8.617, 7.486, 0.8], [2.889, 10.682, 7.476], [10.491, 1.157, 7.302], [10.98, 6.658, 8.303], [10.105, 4.356, 10.299], [1.888, 8.861, 6.283], [2.734, 10.124, 4.447], [8.051, 1.702, 6.827], [9.447, 1.959, 3.405], [1.114, 3.818, 1.337], [3.879, 7.354, 10.339], [4.478, 10.896, 5.825], [3.928, 3.32, 5.538], [2.036, 1.631, 8.334], [2.785, 1.79, 0.387], [7.256, 0.661, 0.454], [10.059, 9.547, 8.35], [2.745, 5.757, 8.138], [2.528, 1.836, 3.33], [6.239, 1.965, 8.385], [3.608, 4.431, 10.484], [9.68, 4.012, 4.472], [6.373, 5.64, 5.068], [5.297, 1.64, 4.612], [7.498, 9.516, 4.683], [8.395, 7.273, 4.811], [4.281, 8.494, 2.149], [6.282, 11.013, 9.544], [4.767, 0.442, 1.917], [9.695, 2.015, 1.003], [6.334, 5.789, 0.048], [0.442, 0.283, 10.341], [7.475, 7.3, 8.788], [8.648, 5.539, 3.082], [7.646, 0.897, 4.675], [9.048, 6.774, 7.086], [4.088, 5.645, 5.566], [11.026, 0.357, 4.099], [0.16, 6.493, 2.175], [7.649, 9.597, 8.349], [6.091, 9.307, 6.47], [0.257, 4.12, 6.96], [2.096, 7.593, 4.291], [5.619, 3.124, 1.083], [1.557, 4.639, 4.215], [5.312, 7.444, 7.72], [2.93, 9.934, 11.068], [1.34, 6.047, 10.642], [7.78, 3.873, 5.922]]}}, "structure_relaxed_by_dft": {"cubic_cell_side_angstrom": 11.079, "positions_angstrom": {"N": [[7.705, 6.745, 10.463], [10.706, 0.083, 8.751], [4.183, 1.38, 3.221], [6.019, 1.479, 1.362], [10.975, 5.637, 9.762], [1.206, 9.886, 10.853], [2.438, 6.736, 9.54], [0.877, 4.936, 2.613], [7.379, 8.008, 1.844], [10.358, 10.051, 3.138], [3.532, 8.409, 0.6], [1.699, 1.486, 10.105], [10.89, 8.215, 9.177], [2.052, 4.649, 0.165], [10.714, 0.198, 5.846], [0.856, 7.172, 0.699], [9.568, 6.301, 1.731], [8.027, 10.683, 1.582], [8.306, 1.945, 11.051], [0.573, 7.476, 3.55], [1.697, 0.38, 3.865], [0.162, 4.367, 5.226], [10.637, 3.44, 0.514], [1.878, 2.369, 1.782], [10.484, 0.525, 0.642], [9.748, 8.83, 0.543], [3.419, 4.248, 8.79], [5.35, 9.93, 2.152], [3.401, 0.268, 0.882], [1.178, 5.534, 7.506], [4.648, 5.839, 10.647], [3.991, 6.398, 7.132], [4.104, 2.975, 0.199], [6.637, 4.087, 0.038], [8.833, 3.997, 9.298], [4.628, 8.242, 9.113], [2.515, 3.185, 4.394], [2.705, 5.955, 4.544], [0.638, 2.439, 7.541], [3.161, 8.696, 3.433]], "Si": [[6.039, 6.86, 2.052], [10.356, 8.539, 4.093], [10.773, 9.521, 6.159], [4.228, 9.944, 9.201], [9.147, 4.531, 7.613], [7.527, 3.099, 10.005], [6.402, 4.764, 2.976], [0.19, 8.501, 10.867], [9.719, 10.283, 1.517], [3.966, 2.834, 7.896], [7.018, 9.564, 2.469], [8.624, 7.497, 0.786], [2.87, 10.669, 7.48], [10.473, 1.164, 7.305], [10.99, 6.672, 8.28], [10.102, 4.374, 10.305], [1.866, 8.865, 6.292], [2.735, 10.126, 4.455], [8.017, 1.759, 6.804], [9.465, 1.969, 3.41], [1.114, 3.818, 1.341], [3.861, 7.353, 10.337], [4.48, 10.882, 5.853], [3.889, 3.292, 5.558], [2.028, 1.618, 8.342], [2.776, 1.786, 0.392], [7.241, 0.67, 0.465], [10.037, 9.533, 8.323], [2.759, 5.728, 8.138], [2.507, 1.822, 3.329], [6.239, 1.96, 8.4], [3.608, 4.423, 10.491], [9.673, 4.031, 4.459], [6.376, 5.672, 5.127], [5.274, 1.612, 4.622], [7.508, 9.504, 4.705], [8.494, 7.27, 4.741], [4.31, 8.494, 2.149], [6.276, 11.008, 9.563], [4.759, 0.436, 1.923], [9.688, 2.024, 1.012], [6.326, 5.805, 0.049], [0.425, 0.284, 10.33], [7.47, 7.3, 8.768], [8.654, 5.576, 3.079], [7.655, 0.867, 4.684], [9.055, 6.806, 7.067], [4.103, 5.578, 5.585], [11.013, 0.352, 4.103], [0.19, 6.507, 2.172], [7.625, 9.591, 8.356], [6.086, 9.291, 6.465], [0.264, 4.116, 6.958], [2.142, 7.581, 4.314], [5.615, 3.143, 1.126], [1.565, 4.642, 4.211], [5.3, 7.434, 7.719], [2.926, 9.935, 11.058], [1.337, 6.042, 10.623], [7.774, 3.917, 5.941]]}}, "run_times": ["melt and quenches on learned NEPs in LAMMPS, and an anneal on PET-MAD-S 1.6, 6 runs (100 atoms): 3,651 to 5,618 s each on 4 vCPUs (AMD EPYC).", "r²SCAN+rVV10 relaxation in VASP, 6 runs (100 atoms): 301 to 710 s each on 16 vCPUs (AMD EPYC, Intel Xeon).", "r²SCAN response to a field in VASP, 4 runs (100 atoms): 915 to 2,696 s each on 16 vCPUs (AMD EPYC, Intel Xeon).", "r²SCAN+rVV10 force constants in VASP, 4 runs (100 atoms): 397 to 800 s each on 16 vCPUs (AMD EPYC, Intel Xeon).", "r²SCAN+rVV10 elastic constants in VASP, 6 runs (100 atoms): 560 to 1,632 s each on 16 vCPUs (AMD EPYC, Intel Xeon).", "HSE06 levels in VASP, 4 runs (100 atoms): 105 to 241 s each on 16 vCPUs (AMD EPYC, Intel Xeon).", "r²SCAN optical spectrum in VASP, 4 runs (100 atoms): 375 to 1,120 s each on 16 vCPUs (AMD EPYC, Intel Xeon).", "r²SCAN response to a field in VASP (again, by damped steps, as the Born charges had missed their sum rule) (100 atoms): 8,313 s on 16 vCPUs (AMD EPYC)."]}